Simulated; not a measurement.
{"formula": "ScMgZr", "space_group": "P4/nmm", "property": "electric field gradients and quadrupole couplings", "method": {"name": "r²SCAN", "program": "dft", "known_error": "In our tests on 74 crystals, 83 quadrupole couplings of various elements lay typically 10% from the measured ones, and within 25% four times in five, though small ones can be far off."}, "notes": ["The gradients are for atoms at rest. Vzz is the tensor's principal value of largest size. A coupling is the size of eQVzz/h, for the isotope's tabulated quadrupole moment Q (Stone, IAEA, INDC(NDS)-0833, 2021)."], "caution": "Some of these results are doubtful; see the notes after them.", "values": {"sites": {"Sc": {"Vzz_1e21_V_per_m2": 0.03}, "Mg": {"Vzz_1e21_V_per_m2": -0.08, "asymmetry": 0.0, "isotope": "25Mg", "quadrupole_coupling_size_MHz": 0.39, "highest_NQR_line_MHz": 0.117}, "Zr": {"Vzz_1e21_V_per_m2": 3.43, "asymmetry": 0.0, "isotope": "91Zr", "quadrupole_coupling_size_MHz": 14.6, "highest_NQR_line_MHz": 4.38}}}, "structure": {"origin_choice": 2, "cell": {"a": 3.229, "c": 13.478}, "sites": [["Sc", "2c", 0.25, 0.25, 0.0952], ["Mg", "2c", 0.25, 0.25, 0.4214], ["Zr", "2c", 0.25, 0.25, 0.7454]], "relaxed_in": "r²SCAN", "starting_structure": "a calculated one from the Alexandria database"}, "ground_state": {"method": "r²SCAN", "program": "dft", "energy_above_hull_meV_per_atom": 40, "magnetic_order": "none"}, "notes_on_the_results": {"notes": ["At Mg and Zr, a coarser mesh of k-points may change the gradient by up to a quarter, or by 0.04 × 10²¹ V/m² where it is small.", "At Sc the asymmetry comes out as 0.00, with Vzz along c, and 45Sc's coupling and highest NQR line as 0.135 and 0.029 MHz. Only Vzz is given as a value, and it shows only that the gradient is near zero, since in a metal so small a one may be mostly the k-mesh's noise.", "The remaining notes are on the crystal's structure and ground state.", "Another structure of this formula, one from Alexandria in space group I4mm, lies 32 meV per atom below the crystal."]}, "run_times": {"this_property": ["r²SCAN single point with electric field gradients (6 atoms, 2,704 k-points): 11 s on 16 vCPUs (Intel Xeon).", "r²SCAN single point with electric field gradients (6 atoms, 1,350 k-points): 37 s on 4 vCPUs (Intel Xeon).", "Together these used 5.4 vCPU-minutes."]}}